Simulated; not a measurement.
{"formula": "NbNi6Zn5", "space_group": "P2/m", "property": "orbital make-up of the electronic states", "method": {"name": "r²SCAN, with Löwdin's projections of the states", "program": "our DFT code", "known_error": "In our tests on 61 crystals, our DFT code and VASP agreed within 0.05 eV on a centre and 1 point on a share nine times in ten, but another choice of orbitals often changes a share by 10 to 60% of itself, and typically moves a centre by 0.1 eV, or by 0.3 for an early metal's d and 0.7 for a metal's p."}, "notes": ["Our DFT code projects the states on free atoms' orbitals, made orthogonal by Löwdin's method, and our own script averages over energy, so counts and shares are approximate.", "A shell's centre is the mean energy of the middle 80% of its filled states, over all its element's atoms, and its marks are the means around their 10% and 90% points. Its count includes its share of the bonds, so a formally empty shell has one too.", "In our tests against measurement (in arXiv:1505.05245 and arXiv:2007.11150), r²SCAN put the d states of Zn and Cd 1.6 to 3.2 eV too high.", "Energies are from the Fermi level, and states are counted down to −12 eV, or −17 for Nb 4d and Zn 3d. A shell may have gaps between its marks, so its centre is a mean and needn't be a level. Weight in a distant band can pull a mark far out, and the centre too.", "Densities of states are of both spins, and are converged to about 5%, except beside narrow peaks and in dips. Those at the Fermi level are averaged over about 0.1 eV, so beside a steep edge they take in its tail.", "The rest of the states lies in shells that aren't named, such as most elements' outer s, or in no orbital, as between the atoms. Most metals' empty p shells aren't projected on, so their neighbours' counts and shares take in part of that weight."], "values": {"filled_shells": {"Nb 4d": {"electrons_per_atom": 4.7, "centre_eV": -3.2, "lower_mark_eV": -6.1, "upper_mark_eV": -0.6}, "Ni 3d": {"electrons_per_atom": 9.0, "centre_eV": -2.09, "lower_mark_eV": -3.6, "upper_mark_eV": -1.1}, "Zn 3d": {"electrons_per_atom": 10.0, "centre_eV": -7.52, "lower_mark_eV": -7.9, "upper_mark_eV": -6.9}}, "states_at_the_fermi_level_per_eV_per_atom": 0.44, "mean_states_per_eV_per_atom_in_ranges_from_the_fermi_level": {"−1.5 to 0 eV": 0.99, "−0.3 to 0 eV": 0.43, "0 to 0.3 eV": 0.43, "0 to 1.5 eV": 0.45}, "shares_at_the_fermi_level_percent": {"Ni 3d": 55, "Nb 4d": 18, "Zn 3d": 1, "the rest": 26}, "states_at_the_fermi_level_per_eV_per_atom_of_its_element": {"Nb 4d": 0.95, "Ni 3d": 0.49, "Zn 3d": 0.009}}, "structure": {"cell": {"a": 4.253, "b": 5.453, "c": 6.319, "beta": 98.76}, "sites": [["Nb", "1a", 0, 0, 0], ["Ni", "2j", 0.5, 0.2543, 0], ["Ni", "4o", 0.148, 0.2544, 0.3356], ["Zn", "1b", 0, 0.5, 0], ["Zn", "2m", 0.3552, 0, 0.6642], ["Zn", "2n", 0.3498, 0.5, 0.6695]], "relaxed_in": "r²SCAN", "starting_structure": "a calculated one from the Alexandria database"}, "ground_state": {"method": "r²SCAN", "program": "our DFT code", "energy_above_hull_meV_per_atom": 32, "magnetic_order": "none"}, "notes_on_the_results": {"notes": ["Within 1.5 eV of the Fermi level the density of states, per eV and atom and averaged over about 0.1 eV, is highest (2.63) at −1.45 eV. Within 1.5 eV of the Fermi level it is lowest (0.34) at +0.80 eV."]}, "run_times": {"this_property": ["Our DFT code, r²SCAN single point with density of states (12 atoms, 378 k-points, 2,112-point k-mesh for the density of states): 59 s on 16 vCPUs (AMD EPYC)."]}}